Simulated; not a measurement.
{"formula": "C22H30Cl4N8Pd", "space_group": "P-1", "property": "spin–orbit splittings at the band edges", "method": {"name": "r²SCAN with spin–orbit coupling", "program": "dft", "known_error": "In our tests on 11 semiconductors with no atom heavier than tellurium, r²SCAN's split-off energies were typically 5% under the measured ones (in Carrier and Wei, arXiv:cond-mat/0403409), while its gaps are usually too narrow, and its spin splittings have had only one test against measurement (Sakano et al., arXiv:1205.3005)."}, "notes": ["The bands, and so the gap, were made self-consistent with spin–orbit coupling, with no atom moved.", "The crystal has an inversion, which with time reversal keeps every level twofold, so no band's spins are split.", "Coordinates of k are in the reciprocal axes of the conventional cell.", "The remaining notes are on the crystal's structure and ground state.", "In a crystal of molecules, the gap in r²SCAN+rVV10 was typically 35 to 45% narrower than by G₀W₀ in our tests."], "structure": {"cell": {"a": 8.153, "b": 8.837, "c": 10.496, "alpha": 90.49, "beta": 108.81, "gamma": 113.3}, "sites": [["Pd", "1a", 0, 0, 0], ["C", "2i", 0.151, 0.3403, 0.5694], ["C", "2i", 0.1825, 0.2409, 0.4669], ["C", "2i", 0.2155, 0.6798, 0.0595], ["C", "2i", 0.2212, 0.1018, 0.5171], ["C", "2i", 0.2487, 0.7574, 0.8357], ["C", "2i", 0.2829, 0.6904, 0.7353], ["C", "2i", 0.2834, 0.5292, 0.8949], ["C", "2i", 0.3121, 0.8747, 0.2729], ["C", "2i", 0.3229, 0.749, 0.359], ["C", "2i", 0.3338, 0.4368, 0.6901], ["C", "2i", 0.3564, 0.849, 0.1452], ["N", "2i", 0.2501, 0.6554, 0.9341], ["N", "2i", 0.2509, 0.9903, 0.5568], ["N", "2i", 0.3037, 0.5489, 0.7742], ["N", "2i", 0.3315, 0.6457, 0.424], ["H", "2i", 0.0396, 0.258, 0.6046], ["H", "2i", 0.0565, 0.1896, 0.3738], ["H", "2i", 0.0699, 0.6708, 0.0297], ["H", "2i", 0.103, 0.4286, 0.5154], ["H", "2i", 0.1692, 0.872, 0.2451], ["H", "2i", 0.2247, 0.5773, 0.1145], ["H", "2i", 0.2218, 0.8665, 0.8444], ["H", "2i", 0.2937, 0.7308, 0.6407], ["H", "2i", 0.286, 0.4263, 0.9494], ["H", "2i", 0.3013, 0.3217, 0.4373], ["H", "2i", 0.344, 0.9485, 0.0868], ["H", "2i", 0.378, 0.3536, 0.7546], ["H", "2i", 0.4136, 0.9967, 0.3332], ["H", "2i", 0.4497, 0.5135, 0.6566], ["H", "2i", 0.503, 0.8617, 0.1732], ["Cl", "2i", 0.1421, 0.0988, 0.8413], ["Cl", "2i", 0.2044, 0.2517, 0.1429]], "relaxed_in": "r²SCAN+rVV10", "starting_structure": "a measured one from the Crystallography Open Database"}, "values": {"r²SCAN_gap_without_the_coupling_eV": 2.29, "r²SCAN_gap_with_the_coupling_eV": 2.23, "valence_top_at": "zone-boundary point k = (0, 0.5, −0.5)", "conduction_bottom_at": "zone-boundary point k = (0, 0.5, 0)", "valence_spin_splitting_meV": 0, "valence_spin_splitting_coefficient_α_eV_Å": 0, "conduction_spin_splitting_meV": 0, "conduction_spin_splitting_coefficient_α_eV_Å": 0}, "ground_state": {"method": "r²SCAN+rVV10", "program": "dft", "energy_above_hull_meV_per_atom": 232, "magnetic_order": "none"}, "notes_on_the_results": {"notes": ["Without the coupling, the valence edge at the zone-boundary point k = (0, 0.5, −0.5) has three levels within 247 meV. With it, the second pair of levels there lies 117 meV lower than the first, and the third 351 meV lower. The closest fit to one threefold level has a split-off energy of 229 meV. That doesn't count as a value, since without the coupling another level lies only 88 meV beyond them, and may be among those pairs.", "Without the coupling, the conduction edge isn't a threefold level that lies clear of the other bands, so it gets no split-off energy.", "The remaining notes are on the crystal's structure and ground state.", "Its volume ends 5% smaller than in the measured structure from which it began. The calculation leaves out thermal and zero-point expansion."]}, "run_times": {"this_property": ["r²SCAN single point, 2 runs (65 atoms): 13 s (18 k-points) and 15 s (60 k-points) on 16 vCPUs.", "r²SCAN single point with band energies, 2 runs (65 atoms, 18 k-points): 12 s (bands at 16 k-points) and 50 s (bands at 70 k-points) on 16 vCPUs (Intel Xeon).", "r²SCAN+SOC single point with band energies (65 atoms, 18 k-points, with a search for the band edges over many further k-points): 23 s on 16 vCPUs (AMD EPYC).", "Together these used 30 vCPU-minutes."]}}